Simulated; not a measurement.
{"step": "SiI3N(C(CH3)(NCH(CH3)2))(CH(CH3)2)* → SiI2N(C(CH3)(NCH(CH3)2))(CH(CH3)2)* + I*", "face": "NiSi₂(111)", "about": "Part of a network of reactions for the thermal atomic layer deposition of NiSi2 on itself. In rev-vdW-DF2 it had the lowest surface energy of 18 endings of 9 low-index faces that aren't polar, each in its smallest cell, at chemical potentials midway between those of the film's equilibria with its two neighbouring solids. In rev-vdW-DF2's tests of this slab with Cl, CO and an adatom, a finer k-mesh than the energies' moved an energy of adsorption by up to 0.02 eV (2.5%), a wider cell (where the site was the same) by 0.009 eV (1.1%), and more held layers by 0.01 eV (1.2%), where the percentages are of those energies' mean size.", "method": "Plane-wave PAW DFT in our DFT code. rev-vdW-DF2 made the structures and vibrations, from starts that learned potentials proposed, and r²SCAN+rVV10, optB88-vdW and RPBE are single points on those structures. optB88-vdW is close kin to rev-vdW-DF2, so their agreement shows little, and RPBE has no dispersion, so it binds large fragments too weakly. A star marks what is adsorbed. Each fragment is alone in its cell on a clean face, where a film that grows is crowded and rough. Energies are electronic, with no zero-point energy unless they say so. The slab is Ni48Si96, with its lowest 72 atoms held, in a cell of 1.54 nm² by 32.5 Å, with a dipole correction. Its k-mesh is 2×2 shifted for structures and 2×2 shifted for energies, which are extrapolated from a Gaussian smearing of 0.2 eV. Each energy had a search for lower electronic states. rev-vdW-DF2's also tested for a magnet, and the other methods have spin only where it found one. Wavenumbers are with the slab held still, so by the reduced mass the stretch of a bond to one of its atoms is too low, by up to about half where that atom is much the lighter. Reactants and products are each at their lowest found, and apart, from runs that aren't among those timed here. For a metal complex that any cycle doses, a whole silane, H2, O2, O3 and N2O, that is only among the forms in which it lands from the gas. Free molecules and solids were relaxed in rev-vdW-DF2 too, in cells and meshes of their own, and each method has one cutoff for them and the slab. Atoms count as bonded within 1.22 times the sum of their covalent radii plus 0.1 Å, and hollows of different stacking aren't told apart.", "search": "The learned potential PET-MAD began 18 scans and 40 guesses with the bonds half made, and refined the lowest, which it also tried at 24 other places. Another learned potential climbed from 32 copies of the lowest tops. DFT tried 3 of the lowest paths, and a lower one may exist. Moves between sites and conformers are taken to be faster than the step. One calculator jumped between all these structures, which is the likely cause of any warning on its trajectory's energy.", "known_errors": ["Against 15 barriers of small molecules on Ru, Rh, Ir and NiAl, derived from measurements (three are those of functionals that match molecular beams, one of them RPBE), the mean absolute error was 0.41 eV (46% of the mean size) in rev-vdW-DF2, 0.50 (55%) in r²SCAN+rVV10, 0.35 (39%) in optB88-vdW and 0.16 (18%) in RPBE. On average rev-vdW-DF2 put the 7 from the gas 0.56 eV (77%) too low, the 5 splittings on the surface 0.29 eV (31%) too low and the 3 recombinations 0.28 eV (22%) too high. In rev-vdW-DF2, 29 differences between them of over 0.2 eV (0.87 on average) were 58% off, and 86% had the right sign. So rev-vdW-DF2 missed our pass mark (0.2 eV and 25%, with differences under 50% off and 85% right in sign). RPBE met it. Trends between faces are barely tested. No measured case had a halogen, a precursor or a large ligand, or was on Mo or a silicide.", "A random 162 steps were searched again on PET-MAD alone, about three times as hard and from another seed. In rev-vdW-DF2 its top was over 0.1 eV lower (about 14% of a typical barrier) in 24, and that much higher in 11. Only 10 of the lower ones were converged saddles that lead to the products, and those were at most 0.5 eV lower.", "As a test of the program alone, VASP made r²SCAN+rVV10 single points on the same structures for 1099 steps of smaller fragments without spin. Its barriers differed from our DFT code's by a mean 0.004 eV (0.6% of their mean size), and by at most 0.03."], "outcome": "The top is a saddle that was converged on DFT's forces, with a negative curvature along its mode. DFT relaxations from its two sides gave the structures before and after it. Those could stop at 0.05 eV/Å, so either may be a shelf and no true minimum.", "in_rev-vdW-DF2": {"apart": {"SiI3N(C(CH3)(NCH(CH3)2))(CH(CH3)2)*": "no bond to the slab", "SiI2N(C(CH3)(NCH(CH3)2))(CH(CH3)2)*": "N to 1 Si; Si to 1 Si", "I*": "I to 1 Si"}, "along_the_path": {"before": {"eV_against_the_top_on_the_structures_mesh": -0.25, "parting_Si28–I29_Å": 2.48, "bonded": "no bond to the slab"}, "top": {"eV_against_the_top_on_the_structures_mesh": 0.0, "parting_Si28–I29_Å": 2.82, "bonded": "I to 1 Si (×2)"}, "after": {"eV_against_the_top_on_the_structures_mesh": -0.19, "parting_Si28–I29_Å": 4.06, "bonded": "I to 1 Si (×2)"}}, "at_the_top": {"bonds_to_the_slab_Å": {"I29–Si(s)": [2.74], "I30–Si(s)": [2.72]}, "own_bonds_Å": {"C1–C5": 1.5, "C5–N6": 1.27, "N6–C7": 1.45, "C7–C9": 1.53, "C7–C13": 1.53, "C5–N17": 1.46, "N17–C18": 1.5, "C18–C20": 1.53, "C18–C24": 1.52, "N17–Si28": 1.73, "Si28–I29": 2.82, "Si28–I30": 2.77, "Si28–I31": 2.51}, "bader_charge_e": -0.3, "bader_charges_e": {"C1": 0.03, "C5": 0.99, "N6": -1.11, "C7": 0.36, "C9": 0.02, "C13": 0.03, "N17": -1.43, "C18": 0.32, "C20": 0.02, "C24": 0.01, "Si28": 1.41, "I30": -0.29, "I31": -0.41}, "work_function_eV": {"clean": 4.74, "with_it": 4.76}, "largest_move_of_a_slab_atom_Å": 0.06, "wavenumbers_cm-1": "52i 19 20 31 34 38 47 53 59 67 74 76 82 86 94 106 124 141 151 163 186 199 219 225 241 259 275 297 353 356 370 430 447 461 481 579 588 633 814 837 885 899 907 916 929 933 947 1027 1031 1095 1097 1109 1123 1136 1153 1160 1290 1298 1303 1336 1337 1348 1350 1358 1368 1414 1418 1424 1427 1430 1433 1435 1445 1449 1456 1650 2844 2870 2933 2937 2939 2941 2950 2999 3004 3007 3008 3010 3014 3016 3017 3025 3056", "structure_Å": "C1 0.00 0.00 6.70; H2 0.97 0.48 6.51; H3 0.20 -1.00 7.11; H4 -0.55 0.61 7.42; C5 -0.78 -0.10 5.42; N6 -1.79 0.66 5.24; C7 -2.59 0.70 4.03; H8 -2.16 0.05 3.23; C9 -2.63 2.15 3.53; H10 -1.63 2.52 3.28; H11 -3.06 2.80 4.30; H12 -3.26 2.21 2.62; C13 -4.00 0.21 4.36; H14 -4.46 0.87 5.11; H15 -4.63 0.22 3.45; H16 -3.99 -0.81 4.77; N17 -0.29 -1.07 4.45; C18 0.91 -0.68 3.63; H19 0.85 -1.28 2.71; C20 2.24 -1.03 4.31; H21 2.24 -2.07 4.66; H22 2.45 -0.38 5.17; H23 3.06 -0.92 3.58; C24 0.86 0.79 3.22; H25 0.86 1.46 4.10; H26 1.75 1.02 2.62; H27 -0.03 1.00 2.62; Si28 -0.83 -2.71 4.34; I29 0.73 -4.33 2.64; I30 -2.96 -2.96 2.58; I31 -2.13 -3.21 6.43; Si(s) 1.25 -5.05 0.05; Si(s) -2.09 -3.14 0.01"}}, "notes": ["SiI3N(C(CH3)(NCH(CH3)2))(CH(CH3)2)* is taken as it lands from the gas, with no full bond from its Si to the slab. A form with one may be much lower, and may be the one in which it lands on another face.", "Whatever has over nine atoms other than H is in a wider cell than the rest. Each energy is taken against its own cell's clean slab.", "In RPBE the reactant lies above the free molecule at this structure, so that method's rates here mean little."], "run_times": ["a search for a fragment's poses with the learned potential PET-MAD (175 atoms): 1,761 s on 16 vCPUs (AMD EPYC).", "a search for a step's saddles with the learned potential PET-MAD (175 atoms): 3,489 s on 16 vCPUs (AMD EPYC).", "rev-vdW-DF2 search for a saddle and its ends in our DFT code, with the learned potential PET-MAD choosing the steps (175 atoms): 5,642 s on 16 vCPUs (Intel Xeon).", "rev-vdW-DF2 relaxation of a slab in our DFT code (144 atoms): 56 s on 16 vCPUs (AMD EPYC).", "rev-vdW-DF2 single point on a slab in our DFT code, with a search for lower electronic states, 3 runs (144 to 175 atoms): 79 to 810 s each on 16 vCPUs (AMD EPYC).", "r²SCAN+rVV10 single point on a slab in our DFT code, with a search for lower electronic states, 2 runs (144 to 175 atoms): 226 to 549 s each on 16 vCPUs (AMD EPYC, Intel Xeon).", "optB88-vdW single point on a slab in our DFT code, with a search for lower electronic states, 2 runs (144 to 175 atoms): 64 to 108 s each on 16 vCPUs (AMD EPYC, Intel Xeon).", "RPBE single point on a slab in our DFT code, with a search for lower electronic states, 2 runs (144 to 175 atoms): 60 to 70 s each on 16 vCPUs (AMD EPYC).", "searches for saddles and their ends with a learned potential, and not DFT (175 atoms): 32 s on one shared H100.", "rev-vdW-DF2 force constants of an adsorbate by finite differences in our DFT code, 6 runs (175 atoms): 1,101 to 2,829 s each on 16 vCPUs (AMD EPYC, Intel Xeon)."]}